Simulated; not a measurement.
{"formula": "LaRu2As2", "space_group": "I4/mmm", "property": "phonon-limited electrical resistivity", "method": {"name": "Harmonic phonons and their coupling to the electrons by linear response in r²SCAN, without spin–orbit coupling, and then the Boltzmann equation, whose result our own script scales to the converged plasma energy", "program": "dft", "known_error": "In our tests it gave 0.35 to 1.6 times the measured resistivities of 37 compounds, and typically 0.85 times."}, "notes": ["The mesh of phonons stands for a supercell 12 Å wide. The electrons' smearing of 0.4 eV, with which the phonons were calculated, can hide a weak charge-density wave. For the sums over the Fermi surface, the phonons and their coupling were interpolated onto a much denser mesh.", "The resistivity that is given without an axis is the inverse of the conductivity's mean over directions, the mean free path is a mean too, and the plasma energy a root mean square.", "In our tests on 20 superconductors, λ in r²SCAN was typically 1.5 times the value inferred from experiment."], "caution": "Some of these results are doubtful; see the notes after them.", "values": {"resistivity_300K_microohm_cm": 87, "resistivity_by_axis_300K_microohm_cm": {"a": 170, "c": 44}, "resistivity_rise_300K_percent_per_K": 0.34, "resistivity_77K_microohm_cm": 20, "resistivity_of_8nm_wire_along_best_of_three_axes_300K_microohm_cm": 48, "current_weighted_mean_free_path_300K_nm": 1.9, "drude_lifetime_300K_fs": 3.2, "electronic_thermal_conductivity_by_wiedemann_franz_300K_W_per_m_K": 8.5, "plasma_energy_eV": 4.2, "plasma_energy_by_axis_eV": {"a": 3.5, "c": 5.4}, "root_mean_square_fermi_speed_1e6_m_per_s": 0.53, "states_of_both_spins_at_fermi_level_per_eV_per_atom": 0.47, "electron_phonon_coupling_lambda": 1.43, "transport_electron_phonon_coupling": 1.49, "phonon_energy_below_which_half_of_the_transport_coupling_lies_meV": 4.2, "phonon_energy_below_which_half_of_the_resistivity_at_77K_lies_meV": 4.1}, "structure": {"cell": {"a": 4.175, "c": 10.941}, "sites": [["La", "2a", 0, 0, 0], ["Ru", "4d", 0, 0.5, 0.25], ["As", "4e", 0, 0, 0.362]], "relaxed_in": "r²SCAN", "starting_structure": "a calculated one from the Materials Project"}, "ground_state": {"method": "r²SCAN", "program": "dft", "energy_above_hull_meV_per_atom": 8, "magnetic_order": "none"}, "notes_on_the_results": {"notes": ["In μΩ cm, the resistivity is 1207 times the transport coupling, λ_tr, over the square of the plasma energy in eV, times 0.99 for how fully 300 K excites the phonons, and times 0.86 for the rest: the current favours the states that scatter least, and the bands change within kT of the Fermi level. The rise with temperature and the value at 77 K are by Ziman's formula, which at 77 K lay 10 to 80% above the full Boltzmann equation in our tests.", "The mean free path is so short that a real crystal's resistivity would begin to saturate, below the value given. The wire is a square one along c, the best of three directions at right angles, whose walls scatter every electron diffusely. Wires in other directions may differ: in our two tests on cubic metals, they gave up to 7% more in NiAl, and about twice as much in ReO₃.", "The mean free path isn't scaled to the converged plasma energy, and its convergence with the mesh for the Fermi surface wasn't checked. With an eighth of the points on the mesh for the Fermi surface, the resistivity comes out 1% lower, and changes by up to 3% along single directions, and the wire's differs by under 1%. The full mesh's density of states is within 3% of the converged one. The phonons' own mesh wasn't refined. At q = (0.5, 0, 0.5) in the reciprocal axes of the cell that is given, where a distortion would double the primitive cell, the phonons are merely interpolated, so an instability there could be missed. Correcting the interpolated phonons on a finer mesh of k-points moves λ by an estimated 17%, so it is rougher than usual.", "Its λ is over 1.3, and one so large is often overstated. In our test, three compounds with one got about two to four times the λ that measurements give. The resistivity rises with λ."]}, "run_times": {"this_property": ["r²SCAN single point, 2 runs (5 atoms): 5 s (128 k-points) and 9 s (864 k-points) on 4 vCPUs (AMD EPYC).", "r²SCAN relaxation (5 atoms, 400 k-points, 3 steps): 9 s on 4 vCPUs (AMD EPYC).", "r²SCAN DFPT electron–phonon coupling with its ground state, Boltzmann resistivity and Eliashberg equations (5 atoms, 432 k-points, 16-point q-mesh, 8,192-point fine k- and q-mesh): 37 min on 16 vCPUs (AMD EPYC).", "Together these used 9.8 vCPU-hours."]}}